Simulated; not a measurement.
{"formula": "UPt4Au", "space_group": "F-43m", "property": "altermagnetism and spin splitting", "method": {"name": "r²SCAN", "program": "dft", "known_error": "Its classing of a given order agreed with a second analysis for all 137 antiferromagnets in our tests, so it is as sure as the calculated order and structure."}, "notes": ["In the calculated order, spins are opposed in half of the U–U pairs at 5.33 Å and in all at 7.54 Å. The real crystal's pattern can be another.", "The values leave out spin–orbit coupling.", "The remaining notes are on the crystal's structure and ground state.", "A partly filled 5f shell has several states in r²SCAN, and a calculation can end in one that is up to 0.1 eV per atom above the lowest, with another gap and another ranking of the magnetic orders. In our tests, r²SCAN's volumes for metals with moments on uranium ran from 4% too small to 7% too large.", "The moments on uranium are the spins alone, without the orbital moment, which opposes the spin and is usually as large or larger. The real moments on uranium, and their order, may be quite different, and in many such metals they vanish.", "DFT can miss strong correlation in the 5f bands of uranium, so the real states at the Fermi level may be quite different.", "r²SCAN can give a metal moments that are too large, or that the real one lacks, and can choose the wrong order."], "caution": "The crystal's structure or ground state is in some doubt; see the notes after the results.", "structure": {"cell": {"a": 7.54}, "sites": [["U", "4a", 0, 0, 0], ["Pt", "16e", 0.6245, 0.6245, 0.6245], ["Au", "4c", 0.25, 0.25, 0.25]], "relaxed_in": "r²SCAN", "starting_structure": "a calculated one from the Materials Project"}, "values": {"is_altermagnet": false, "largest_spin_moment_within_a_sphere_μB": 1.98}, "ground_state": {"method": "r²SCAN", "program": "dft", "energy_above_hull_meV_per_atom": 0, "magnetic_order": "antiferromagnetic"}, "notes_on_the_results": {"notes": ["It isn't an altermagnet, since a translation takes one spin's atoms to the other's, which makes the two spins' bands the same at every k-point. None of the orders that were searched is one.", "The remaining notes are on the crystal's structure and ground state.", "In its magnetic order, a distortion strains the crystal by up to 0.4% and shifts atoms by up to 0.03 Å, which is averaged out in the structure that is given.", "Spin–orbit coupling takes the ground state's density of states at the Fermi level from 0.52 to 0.65 per eV per atom."]}}